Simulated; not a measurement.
{"conductor": "Mo (bcc)", "space_group": "Im-3m (229)", "shape": "a free-standing (110) film", "atoms_in_the_bare_cut's_repeat": "Mo18", "nominal_thickness_nm_at_r²SCAN's_lattice": 4.01, "series": ["The (110) films of Mo (bcc)"], "about": "The ballistic conductance counts the channels that are open along the current, with the atoms at rest. It's the most that this perfect periodic structure could pass, with ideal contacts, and isn't a resistivity: a real line conducts far less once it's longer than a mean free path, and roughness can scatter its surface's states most.", "method": "Plane-wave PAW DFT in VASP, in r²SCAN, PBEsol, RPBE and PBEsol+SOC, at 450 eV, with the datasets Mo_pv, about 15 Å of vacuum and no dipole correction. The structure is r²SCAN's, and in PBEsol and RPBE it's scaled evenly to that method's own bulk volume, without being relaxed again. PBEsol+SOC adds spin–orbit coupling to PBEsol's converged potential, without further self-consistency. The self-consistent run, which gives the work function, has a Gaussian smearing of 0.06 eV, and k-points that span 60 Å or more. In its fixed potential we took the bands and their slopes at 330 k-points in r²SCAN. Our own script then continued each level linearly across its cell of that mesh, found the chemical potential at 300 K, and averaged the number of open channels over the electrons' energies. The bulk's values are calculated likewise, along the same direction. The nominal thickness is that of a layer that holds the conductor's atoms at the bulk's mean volume for an atom. The excess energy is at 0 K, over as much of the bulk crystal as its atoms make. 1 fΩ m² is 10⁻¹⁵ Ω m², and one quantum is 77.5 µS.", "structure_found_by": "It's a flat cut through the crystal. It keeps r²SCAN's bulk lattice along its plane, in the shortest repeat. PBEsol relaxed all its atoms, both as cut and from a shaken start with no symmetry. The shaken one ended no lower, to within 7 meV, so r²SCAN then relaxed the other. Longer repeats and other packings weren't searched, so it needn't be the lowest form, and a real film might reconstruct or break up. r²SCAN's relaxation has 0.1 eV of smearing, and k-points that span 40 Å or more. With those it also tried a start with parallel moments and one with mixed signs. No moment of 0.1 μB stayed that lowers the cell by 3 meV, so the final runs start with no spin.", "tests": "Our sums gave free electrons' exact conductance within 1% in one, two and three dimensions, but they can miscount at a node or a small gap, usually upwards, unless the mesh there is very fine. Several metals' bulk conductances are within about 1% of those that a second code, our DFT code, gave by another method, and CoSi's and CuAl2's within 3%. A finer mesh moved most tested bulks' by at most about 1%. In seven films, of Cu, Ru, Mo, NiAl, MoP, CoSi and NbAs, a cutoff of 600 eV, 5 Å more vacuum, denser k-points or a finer mesh for the bands moved r²SCAN's conductance by at most 1.1%, its excess energy by 0.4% and its work function by 0.03 eV (0.7%). ", "lab_check": "The conductance hasn't been checked against measurements. The work functions missed our check, on 24 clean faces of ten elements, in films of 1.5 nm or more, against Derry, Kern and Worth's recommended values (as arXiv:1902.07811 quotes them). On average r²SCAN's were 0.28 eV (5.9%) off, PBEsol's 0.20 eV (4.2%) and RPBE's 0.41 eV (8.7%), mostly too low, where our mark was 5%. Their changes between faces were 38 to 43% off, against a mark of 35%, though about 89% had the right sign.", "results": {"r²SCAN": {"ballistic_conductance_along": {"[1-1-1]": {"in_quanta_of_2e2_over_h_per_nm_of_width": 63.2, "per_area_of_the_cross_section_per_fOhm_m2": 1.22, "the_bulk's_per_fOhm_m2": 1.2, "over_the_bulk's": 1.01, "quanta_with_the_chemical_potential_shifted_by_eV": {"-0.2": 58.6, "-0.1": 60.9, "+0.1": 66.1, "+0.2": 70.7}, "conductivity_over_the_bulk's_if_all_states_had_one_lifetime": 0.913}, "[001]": {"in_quanta_of_2e2_over_h_per_nm_of_width": 63.9, "per_area_of_the_cross_section_per_fOhm_m2": 1.23, "the_bulk's_per_fOhm_m2": 1.23, "over_the_bulk's": 1.0, "quanta_with_the_chemical_potential_shifted_by_eV": {"-0.2": 60.3, "-0.1": 61.9, "+0.1": 66.5, "+0.2": 70.1}, "conductivity_over_the_bulk's_if_all_states_had_one_lifetime": 0.919}}, "density_of_states_at_the_chemical_potential_per_eV_and_atom_of_the_conductor": 0.602, "the_bulk's_density_of_states": 0.543, "work_function_eV": 4.55, "excess_energy_eV_per_atom": 0.149, "excess_energy_per_nominal_surface_J_m2": 3.04}, "PBEsol": {"lengths_scaled_by": 0.992, "ballistic_conductance_along": {"[1-1-1]": {"in_quanta_of_2e2_over_h_per_nm_of_width": 66.5, "per_area_of_the_cross_section_per_fOhm_m2": 1.29, "the_bulk's_per_fOhm_m2": 1.29, "over_the_bulk's": 1.0, "quanta_with_the_chemical_potential_shifted_by_eV": {"-0.2": 62.5, "-0.1": 64.0, "+0.1": 70.8, "+0.2": 77.1}, "conductivity_over_the_bulk's_if_all_states_had_one_lifetime": 0.896}, "[001]": {"in_quanta_of_2e2_over_h_per_nm_of_width": 65.9, "per_area_of_the_cross_section_per_fOhm_m2": 1.28, "the_bulk's_per_fOhm_m2": 1.31, "over_the_bulk's": 0.978, "quanta_with_the_chemical_potential_shifted_by_eV": {"-0.2": 63.7, "-0.1": 64.2, "+0.1": 70.1, "+0.2": 76.2}, "conductivity_over_the_bulk's_if_all_states_had_one_lifetime": 0.893}}, "density_of_states_at_the_chemical_potential_per_eV_and_atom_of_the_conductor": 0.641, "the_bulk's_density_of_states": 0.584, "work_function_eV": 4.67, "excess_energy_eV_per_atom": 0.151, "excess_energy_per_nominal_surface_J_m2": 3.15}, "RPBE": {"lengths_scaled_by": 1.0062, "ballistic_conductance_along": {"[1-1-1]": {"in_quanta_of_2e2_over_h_per_nm_of_width": 64.4, "per_area_of_the_cross_section_per_fOhm_m2": 1.23, "the_bulk's_per_fOhm_m2": 1.22, "over_the_bulk's": 1.01, "quanta_with_the_chemical_potential_shifted_by_eV": {"-0.2": 59.7, "-0.1": 61.4, "+0.1": 67.9, "+0.2": 74.3}, "conductivity_over_the_bulk's_if_all_states_had_one_lifetime": 0.904}, "[001]": {"in_quanta_of_2e2_over_h_per_nm_of_width": 64.9, "per_area_of_the_cross_section_per_fOhm_m2": 1.24, "the_bulk's_per_fOhm_m2": 1.25, "over_the_bulk's": 0.999, "quanta_with_the_chemical_potential_shifted_by_eV": {"-0.2": 61.2, "-0.1": 62.3, "+0.1": 67.8, "+0.2": 73.1}, "conductivity_over_the_bulk's_if_all_states_had_one_lifetime": 0.911}}, "density_of_states_at_the_chemical_potential_per_eV_and_atom_of_the_conductor": 0.668, "the_bulk's_density_of_states": 0.602, "work_function_eV": 4.4, "excess_energy_eV_per_atom": 0.131, "excess_energy_per_nominal_surface_J_m2": 2.65}, "PBEsol+SOC": {"lengths_scaled_by": 0.992, "ballistic_conductance_along": {"[1-1-1]": {"in_quanta_of_2e2_over_h_per_nm_of_width": 66.0, "per_area_of_the_cross_section_per_fOhm_m2": 1.28, "the_bulk's_per_fOhm_m2": 1.28, "over_the_bulk's": 1.0, "quanta_with_the_chemical_potential_shifted_by_eV": {"-0.2": 61.6, "-0.1": 63.4, "+0.1": 69.8, "+0.2": 76.1}, "conductivity_over_the_bulk's_if_all_states_had_one_lifetime": 0.893}, "[001]": {"in_quanta_of_2e2_over_h_per_nm_of_width": 65.3, "per_area_of_the_cross_section_per_fOhm_m2": 1.27, "the_bulk's_per_fOhm_m2": 1.3, "over_the_bulk's": 0.98, "quanta_with_the_chemical_potential_shifted_by_eV": {"-0.2": 63.1, "-0.1": 63.4, "+0.1": 69.3, "+0.2": 75.2}, "conductivity_over_the_bulk's_if_all_states_had_one_lifetime": 0.893}}, "density_of_states_at_the_chemical_potential_per_eV_and_atom_of_the_conductor": 0.642, "the_bulk's_density_of_states": 0.583}}, "agreement_on_the_conductance_per_area": {"[1-1-1]": {"range_across_methods_as_percent_of_their_mean": 6, "it_is": "within 3% of the bulk's in at least one method"}, "[001]": {"range_across_methods_as_percent_of_their_mean": 4, "it_is": "within 3% of the bulk's in at least one method"}}, "inside_the_film": {"about": "In r²SCAN. The shares of the conductance along [1-1-1] weigh each state by its projections on the atoms' spheres, which favour d orbitals.", "layers": 18, "spacings_of_the_top_layers_in_the_bulk_and_here_A": [[2.23, 2.125], [2.23, 2.245], [2.23, 2.234]], "percent_of_the_conductance_by_layer_from_the_top": [["Mo", 8.8], ["Mo", 4.8], ["Mo", 5.1], ["Mo", 5.2], ["Mo", 5.1], ["Mo", 5.2], ["Mo", 5.2], ["Mo", 5.3], ["Mo", 5.3], ["Mo", 5.3], ["Mo", 5.3], ["Mo", 5.2], ["Mo", 5.2], ["Mo", 5.1], ["Mo", 5.2], ["Mo", 5.1], ["Mo", 4.8], ["Mo", 8.8]], "surface_states": {"about": "States with over three quarters of their weight within 5 Å of the outermost atoms. We haven't tested which of them are topological.", "percent_of_the_conductance": 13, "percent_of_the_atoms_that_lie_there": 33}}, "structure_in_r²SCAN": {"repeat_A": [[2.7315, 0.0, 0.0], [-0.9105, 2.5753, 0.0]], "currents'_directions": {"[1-1-1]": [1.0, 0.0, 0.0], "[001]": [0.577, 0.816, 0.0]}, "atoms_A": [["Mo", 0.91, 1.288, 7.58], ["Mo", 0.0, 0.0, 9.705], ["Mo", 0.91, 1.288, 11.95], ["Mo", 0.0, 0.0, 14.183], ["Mo", 0.91, 1.288, 16.412], ["Mo", 0.0, 0.0, 18.642], ["Mo", 0.91, 1.288, 20.871], ["Mo", 0.0, 0.0, 23.104], ["Mo", 0.91, 1.288, 25.335], ["Mo", 0.0, 0.0, 27.565], ["Mo", 0.91, 1.288, 29.796], ["Mo", 0.0, 0.0, 32.029], ["Mo", 0.91, 1.288, 34.258], ["Mo", 0.0, 0.0, 36.488], ["Mo", 0.91, 1.288, 38.717], ["Mo", 0.0, 0.0, 40.95], ["Mo", 0.91, 1.288, 43.195], ["Mo", 0.0, 0.0, 45.32]]}, "run_times": ["r²SCAN relaxation of a bulk crystal, in VASP, 2 runs (1 atoms): 13 to 24 s each on 16 vCPUs (AMD EPYC).", "r²SCAN bands of a bulk crystal, in VASP (1 atoms): 185 s on 16 vCPUs (AMD EPYC).", "PBEsol relaxation of a bulk crystal, in VASP, 2 runs (1 atoms): 6 to 12 s each on 16 vCPUs (AMD EPYC).", "PBEsol bands of a bulk crystal, in VASP (1 atoms): 104 s on 16 vCPUs (AMD EPYC).", "RPBE relaxation of a bulk crystal, in VASP, 2 runs (1 atoms): 9 to 10 s each on 16 vCPUs (AMD EPYC).", "RPBE bands of a bulk crystal, in VASP (1 atoms): 79 s on 16 vCPUs (AMD EPYC).", "PBEsol bands with spin–orbit coupling of a bulk crystal, in VASP (1 atoms): 336 s on 16 vCPUs (AMD EPYC).", "PBEsol relaxation of a film, in VASP, 2 runs (18 atoms): 3,481 to 6,104 s each on 16 vCPUs (AMD EPYC, Intel Xeon).", "r²SCAN relaxation of a film, in VASP (18 atoms): 15,050 s on 16 vCPUs (AMD EPYC).", "r²SCAN single point of a film, in VASP, 2 runs (18 atoms): 7,689 to 12,555 s each on 16 vCPUs (AMD EPYC).", "r²SCAN bands of a film, in VASP (18 atoms): 10,156 s on 16 vCPUs (AMD EPYC).", "r²SCAN single point of a bulk crystal, in VASP (1 atoms): 61 s on 16 vCPUs (AMD EPYC).", "PBEsol bands of a film, in VASP (18 atoms): 3,798 s on 16 vCPUs (Intel Xeon).", "PBEsol single point of a bulk crystal, in VASP (1 atoms): 27 s on 16 vCPUs (AMD EPYC).", "RPBE bands of a film, in VASP (18 atoms): 4,680 s on 16 vCPUs (AMD EPYC).", "RPBE single point of a bulk crystal, in VASP (1 atoms): 32 s on 16 vCPUs (AMD EPYC).", "PBEsol bands with spin–orbit coupling of a film, in VASP (18 atoms): 14,850 s on 16 vCPUs (AMD EPYC)."]}